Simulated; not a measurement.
{"material": "amorphous Y₀.₈Si₀.₂O₁.₁₆N₀.₂₉ on 4H-SiC", "family": "amorphous insulators on GaN and silicon carbide", "design": {"channel": "4H-SiC", "host": "Y", "guest": "Si", "share": 0.2, "nitrogen": 0.2}, "what": "one cell of amorphous Y₀.₈Si₀.₂O₁.₁₆N₀.₂₉", "formula": "Y34N12O49Si8", "method": "Quenched from the melt with the learned potential PET-MAD, which also gave the vibrations, and relaxed with its cell in r²SCAN (our DFT code). The gap with vibrations is from one snapshot, so its difference from the gap at rest is noisy. A gap is at Γ. It passes over one filled level for every 20 anions, and up to as many empty ones that are spread over fewer than ten atoms. The optical permittivity is from r²SCAN in VASP.", "check_against_measurements": {"summary": "Barriers for holes were compared with 18 photoemission values from three groups, mostly of simple oxides on GaN. A change of insulator within one group's values was 0.63 eV off, against 1.03 eV for predicting no change, but among the metal oxides alone it was hardly better than predicting no change. Barriers for electrons failed the same check (1.6 eV off, no better than no change), and oxynitrides, the interface's own dipole and the other properties are unchecked.", "properties": {"barrier for holes": {"bar": "missed, with an error in a change of 0.63 eV, where 0.5 was allowed and predicting no change gives 1.03", "least_change_taken_as_resolved": "0.65 eV"}}, "failed": {"barrier for electrons": "an error in a change of 1.63 eV, against a bar of 0.50 and 1.60 for predicting no change"}}, "known_limit": "Against 12 measured cases on GaN and SiC, ten of this method's conduction edges were within about 0.8 eV, as often high as low. MgO's was about 3 eV too low, and that of an oxide of Al and Ti 1.5 eV too high. So a change in the barrier for electrons between insulators was no better than predicting none.", "caveats": ["By our own rule, a cell is partly crystallised if its cations' strongest Bragg peak is over half a perfect crystal's. Glassy ones have 0.15 to 0.4 of it, and some lie between.", "The hybrid's gaps of these glasses can miss those of real films by about 2 eV either way. Silica's is 9.9 eV against a measured 8.9 (Afanas'ev and Stesmans, 2000), and MgO's barriers on GaN are 2.3 eV for holes and 0.1 for electrons, against a measured 1.2 and 2.8 (Supardan and colleagues, 2019)."], "quench_ps": 13.8, "partly_crystallised": false, "density_g_cm3": 4.67, "optical_permittivity_zz": 3.961, "gap_ev": {"r2scan": 3.107, "hse06": 3.915, "dielectric_dependent_pbe0": 4.661, "dielectric_dependent_pbe0_with_vibrations": 4.797}, "cations": {"Si": {"anions_around": 4.0, "median_bond_angstrom": 1.677}, "Y": {"anions_around": 6.176, "median_bond_angstrom": 2.321}}, "largest_force_left_ev_angstrom": 0.059, "structure_from_learned_potential": {"lattice_angstrom": [[11.457, 0.0, 0.0], [0.0, 11.457, 0.0], [0.0, 0.0, 11.457]], "sites_fractional": [["Si", 0.6632, 0.2229, 0.9423], ["O", 0.3029, 0.3827, 0.176], ["Y", 0.2445, 0.221, 0.5232], ["Y", 0.983, 0.5231, 0.67], ["Y", 0.4812, 0.0395, 0.3857], ["Y", 0.9103, 0.9705, 0.3579], ["O", 0.2379, 0.0177, 0.543], ["O", 0.3969, 0.7808, 0.0272], ["N", 0.4471, 0.7418, 0.7026], ["O", 0.1224, 0.2368, 0.1991], ["O", 0.5881, 0.1195, 0.2473], ["O", 0.8884, 0.1676, 0.3085], ["Y", 0.6217, 0.4869, 0.4393], ["O", 0.6171, 0.3441, 0.3062], ["Y", 0.0168, 0.3662, 0.3942], ["O", 0.9275, 0.6984, 0.7189], ["N", 0.313, 0.1705, 0.0831], ["Y", 0.8068, 0.6969, 0.9038], ["O", 0.2214, 0.6791, 0.4333], ["Y", 0.2771, 0.5012, 0.3222], ["Si", 0.765, 0.3365, 0.6021], ["Si", 0.2217, 0.2902, 0.1036], ["Y", 0.3894, 0.9325, 0.6422], ["O", 0.1696, 0.5669, 0.7369], ["O", 0.5328, 0.4538, 0.1131], ["O", 0.9614, 0.5558, 0.9015], ["Y", 0.0422, 0.5241, 0.0887], ["O", 0.7502, 0.1319, 0.0207], ["O", 0.8427, 0.9963, 0.723], ["Y", 0.949, 0.1633, 0.6695], ["Y", 0.0885, 0.7292, 0.8304], ["Si", 0.1348, 0.9591, 0.6241], ["O", 0.6245, 0.3661, 0.6098], ["Y", 0.1517, 0.1306, 0.908], ["Y", 0.6646, 0.0362, 0.6482], ["Si", 0.307, 0.6656, 0.0382], ["O", 0.9935, 0.534, 0.4889], ["O", 0.4575, 0.5894, 0.3606], ["O", 0.0221, 0.0481, 0.0315], ["Si", 0.3643, 0.9145, 0.0901], ["Y", 0.5682, 0.5017, 0.9246], ["O", 0.5217, 0.9752, 0.762], ["Y", 0.4735, 0.28, 0.1939], ["O", 0.0829, 0.9345, 0.2776], ["N", 0.912, 0.3845, 0.1105], ["Y", 0.052, 0.8664, 0.1004], ["O", 0.0932, 0.5129, 0.2727], ["O", 0.6462, 0.1741, 0.8103], ["O", 0.3461, 0.1714, 0.3494], ["N", 0.1591, 0.3358, 0.9766], ["Y", 0.6559, 0.8066, 0.4345], ["Y", 0.2824, 0.6698, 0.6212], ["O", 0.7122, 0.8778, 0.9508], ["O", 0.6752, 0.8256, 0.644], ["N", 0.8699, 0.3694, 0.6999], ["Y", 0.7302, 0.4402, 0.1507], ["Y", 0.9418, 0.1961, 0.1313], ["Y", 0.536, 0.8452, 0.8846], ["O", 0.1712, 0.6915, 0.0061], ["O", 0.1108, 0.0535, 0.7322], ["O", 0.3222, 0.6473, 0.179], ["Y", 0.5388, 0.6306, 0.1834], ["Y", 0.273, 0.4243, 0.8357], ["N", 0.6995, 0.9989, 0.4459], ["N", 0.707, 0.6231, 0.0537], ["O", 0.4568, 0.3985, 0.8229], ["O", 0.6185, 0.6358, 0.5574], ["O", 0.5303, 0.212, 0.0072], ["O", 0.9807, 0.695, 0.175], ["Y", 0.2228, 0.0663, 0.2409], ["O", 0.6099, 0.8127, 0.2389], ["Y", 0.0323, 0.6733, 0.3701], ["Si", 0.4155, 0.1233, 0.9838], ["O", 0.9589, 0.1879, 0.8635], ["Y", 0.8724, 0.8367, 0.6088], ["N", 0.7059, 0.3617, 0.9541], ["Y", 0.7965, 0.7328, 0.2047], ["O", 0.3637, 0.5696, 0.9546], ["N", 0.4709, 0.9887, 0.0177], ["O", 0.0521, 0.2262, 0.5219], ["Y", 0.7215, 0.1958, 0.386], ["O", 0.6417, 0.6582, 0.801], ["O", 0.7974, 0.3778, 0.4654], ["Y", 0.8929, 0.3673, 0.9004], ["O", 0.9582, 0.8286, 0.9292], ["O", 0.771, 0.1918, 0.5834], ["O", 0.3568, 0.1398, 0.856], ["N", 0.8595, 0.7826, 0.411], ["Y", 0.3591, 0.7708, 0.3424], ["O", 0.8421, 0.9251, 0.1744], ["N", 0.3677, 0.9296, 0.2364], ["Si", 0.5886, 0.7083, 0.6744], ["O", 0.2295, 0.9395, 0.0476], ["O", 0.0124, 0.956, 0.5479], ["Y", 0.4784, 0.247, 0.7188], ["O", 0.2924, 0.302, 0.6857], ["O", 0.4581, 0.8634, 0.4721], ["N", 0.1891, 0.8306, 0.6809], ["Y", 0.8641, 0.0031, 0.9125], ["O", 0.2064, 0.3843, 0.4407], ["O", 0.6991, 0.5847, 0.2941], ["Y", 0.6551, 0.9822, 0.1321], ["O", 0.4787, 0.1107, 0.5714]]}, "structure_after_r2scan": {"lattice_angstrom": [[11.31, -0.057, 0.168], [-0.057, 11.538, -0.048], [0.168, -0.048, 11.446]], "sites_fractional": [["Si", 0.6644, 0.221, 0.9415], ["O", 0.3019, 0.3814, 0.1788], ["Y", 0.2442, 0.2248, 0.5258], ["Y", 0.9912, 0.523, 0.6677], ["Y", 0.4751, 0.0385, 0.392], ["Y", 0.904, 0.9719, 0.3591], ["O", 0.2433, 0.0184, 0.5315], ["O", 0.4006, 0.7819, 0.033], ["N", 0.4449, 0.7475, 0.712], ["O", 0.1188, 0.2391, 0.203], ["O", 0.5848, 0.1182, 0.249], ["O", 0.8825, 0.1652, 0.3037], ["Y", 0.6221, 0.4852, 0.4411], ["O", 0.6145, 0.3432, 0.3086], ["Y", 0.0141, 0.3645, 0.393], ["O", 0.9321, 0.6971, 0.7177], ["N", 0.3088, 0.1695, 0.0838], ["Y", 0.8075, 0.6976, 0.9034], ["O", 0.2174, 0.6814, 0.4289], ["Y", 0.2751, 0.5023, 0.324], ["Si", 0.7689, 0.3347, 0.5987], ["Si", 0.2207, 0.2907, 0.1049], ["Y", 0.3863, 0.9381, 0.6523], ["O", 0.1792, 0.5721, 0.7304], ["O", 0.5324, 0.4498, 0.1158], ["O", 0.9676, 0.5563, 0.8979], ["Y", 0.0446, 0.5231, 0.0877], ["O", 0.7481, 0.1293, 0.0187], ["O", 0.8439, 0.9955, 0.7213], ["Y", 0.9498, 0.1615, 0.6661], ["Y", 0.0933, 0.7289, 0.8295], ["Si", 0.1369, 0.9612, 0.6146], ["O", 0.6263, 0.3624, 0.6075], ["Y", 0.1534, 0.1401, 0.8985], ["Y", 0.6664, 0.0354, 0.6473], ["Si", 0.3104, 0.6664, 0.0408], ["O", 0.9878, 0.5349, 0.4879], ["O", 0.455, 0.5876, 0.3652], ["O", 0.0235, 0.0505, 0.0236], ["Si", 0.3643, 0.9147, 0.0945], ["Y", 0.5707, 0.4988, 0.9265], ["O", 0.5246, 0.9763, 0.7652], ["Y", 0.4712, 0.2764, 0.1985], ["O", 0.0771, 0.9425, 0.2746], ["N", 0.9127, 0.3835, 0.1079], ["Y", 0.0481, 0.8704, 0.1005], ["O", 0.0906, 0.5101, 0.2723], ["O", 0.649, 0.1749, 0.8084], ["O", 0.3482, 0.1784, 0.3508], ["N", 0.1618, 0.3391, 0.9789], ["Y", 0.6516, 0.8052, 0.4386], ["Y", 0.2901, 0.6771, 0.6128], ["O", 0.7136, 0.8752, 0.9521], ["O", 0.6762, 0.8232, 0.6449], ["N", 0.8736, 0.3695, 0.6952], ["Y", 0.7302, 0.4377, 0.1504], ["Y", 0.9418, 0.1965, 0.1278], ["Y", 0.5369, 0.8452, 0.8853], ["O", 0.1753, 0.6885, 0.0039], ["O", 0.1159, 0.0583, 0.7219], ["O", 0.3209, 0.6465, 0.1812], ["Y", 0.5381, 0.6238, 0.1854], ["Y", 0.2759, 0.4327, 0.8358], ["N", 0.6912, 0.9981, 0.4433], ["N", 0.7082, 0.6207, 0.0545], ["O", 0.4594, 0.4027, 0.8176], ["O", 0.6096, 0.6337, 0.5605], ["O", 0.5279, 0.2132, 0.0055], ["O", 0.9814, 0.6944, 0.175], ["Y", 0.2197, 0.0705, 0.2462], ["O", 0.6039, 0.8072, 0.2437], ["Y", 0.0284, 0.6713, 0.3686], ["Si", 0.4145, 0.1212, 0.9849], ["O", 0.9625, 0.1916, 0.8586], ["Y", 0.8757, 0.8326, 0.6094], ["N", 0.7084, 0.359, 0.9547], ["Y", 0.7947, 0.7309, 0.2048], ["O", 0.3728, 0.5706, 0.9595], ["N", 0.4712, 0.9897, 0.0191], ["O", 0.0523, 0.2209, 0.5133], ["Y", 0.7158, 0.1954, 0.3859], ["O", 0.6412, 0.6579, 0.8022], ["O", 0.8012, 0.3744, 0.4607], ["Y", 0.8967, 0.3688, 0.8979], ["O", 0.9603, 0.8289, 0.9277], ["O", 0.774, 0.1906, 0.5798], ["O", 0.3589, 0.1332, 0.8561], ["N", 0.8558, 0.7838, 0.4121], ["Y", 0.361, 0.7729, 0.3404], ["O", 0.8405, 0.922, 0.1735], ["N", 0.3674, 0.9338, 0.2405], ["Si", 0.586, 0.7081, 0.6786], ["O", 0.2293, 0.9348, 0.0543], ["O", 0.0126, 0.9571, 0.5431], ["Y", 0.4794, 0.246, 0.7225], ["O", 0.2857, 0.2981, 0.6957], ["O", 0.4504, 0.8602, 0.4791], ["N", 0.1888, 0.8349, 0.6737], ["Y", 0.8653, 0.0018, 0.9107], ["O", 0.2052, 0.3902, 0.4508], ["O", 0.7007, 0.5808, 0.2947], ["Y", 0.6521, 0.9784, 0.1365], ["O", 0.4783, 0.112, 0.5758]]}, "run_times": ["r²SCAN and HSE06 on the channel's crystal in our DFT code (8 atoms): 8 s on 16 vCPUs (Intel Xeon).", "melt, quench and vibrations of the glass with PET-MAD, 6 runs (103 atoms): 1,807 to 1,967 s each on 4 vCPUs (AMD EPYC).", "r²SCAN relaxation of the glass in our DFT code, 6 runs (103 atoms): 127 to 944 s each on 16 vCPUs (AMD EPYC).", "levels of the glass in our DFT code, once with HSE06 and twice with dielectric-dependent PBE0, 6 runs (103 atoms): 191 to 535 s each on 16 vCPUs (AMD EPYC, Intel Xeon).", "melt and quench of the insulator on the channel with PET-MAD, 10 runs (277 atoms): 583 to 3,719 s each on 16 vCPUs (AMD EPYC, Intel Xeon).", "r²SCAN relaxation of the stack in our DFT code, 10 runs (373 atoms): 190 to 739 s each on 16 vCPUs (AMD EPYC, Intel Xeon)."]}